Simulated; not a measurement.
{"formula": "C32H30N4O4", "space_group": "P-1", "property": "Bader charges", "method": {"name": "r²SCAN+rVV10, with Bader's analysis of the density", "program": "our DFT code", "known_error": "In our tests on over 100 crystals, our DFT code's and VASP's mean charges of an element differed by 0.01 e in the median, and by about 0.3 e at most, in perchlorates, where our DFT code's match a calculation with all the electrons."}, "notes": ["Sites are numbered by element in the order of the structure's list, and are given only where an element's atoms differ by 0.05 e or more.", "A Bader charge is not an oxidation state: in a salt it's usually smaller, and in an alloy it also counts how the atoms share the space.", "Our own script averages the atoms' charges, and gives any maximum of the density on a bond between two like atoms of a non-metal or metalloid to those atoms.", "The remaining notes are on the crystal's structure and ground state.", "In a crystal of molecules, the gap in r²SCAN+rVV10 was typically 35 to 45% narrower than by G₀W₀ in our tests."], "structure": {"cell": {"a": 8.002, "b": 8.772, "c": 10.7, "alpha": 93.46, "beta": 108.55, "gamma": 109.18}, "sites": [["C", "2i", 0.0058, 0.1206, 0.205], ["C", "2i", 0.0283, 0.0454, 0.8019], ["C", "2i", 0.0444, 0.569, 0.8941], ["C", "2i", 0.0704, 0.5958, 0.1262], ["C", "2i", 0.0918, 0.6377, 0.7768], ["C", "2i", 0.1148, 0.6641, 0.0217], ["C", "2i", 0.1376, 0.8232, 0.7931], ["C", "2i", 0.2042, 0.1498, 0.8053], ["C", "2i", 0.2546, 0.5932, 0.7611], ["C", "2i", 0.3377, 0.0826, 0.8025], ["C", "2i", 0.3532, 0.852, 0.4834], ["C", "2i", 0.3566, 0.4732, 0.6183], ["C", "2i", 0.4233, 0.6255, 0.8681], ["C", "2i", 0.4379, 0.4223, 0.1535], ["C", "2i", 0.4573, 0.0943, 0.4031], ["C", "2i", 0.4721, 0.501, 0.2811], ["H", "2i", 0.0273, 0.4639, 0.4111], ["H", "2i", 0.0817, 0.9084, 0.1987], ["H", "2i", 0.1273, 0.6711, 0.2249], ["H", "2i", 0.1418, 0.2067, 0.2104], ["H", "2i", 0.2039, 0.7929, 0.0401], ["H", "2i", 0.2364, 0.2804, 0.809], ["H", "2i", 0.2545, 0.8923, 0.5158], ["H", "2i", 0.2924, 0.7188, 0.4525], ["H", "2i", 0.3227, 0.4131, 0.5169], ["H", "2i", 0.3048, 0.399, 0.0722], ["H", "2i", 0.3671, 0.5397, 0.3023], ["H", "2i", 0.3613, 0.1411, 0.4334], ["H", "2i", 0.4448, 0.6873, 0.9658], ["H", "2i", 0.475, 0.1589, 0.8015], ["H", "2i", 0.4748, 0.1387, 0.3132], ["O", "2i", 0.0716, 0.4368, 0.3407], ["O", "2i", 0.3743, 0.9194, 0.3687], ["N", "2i", 0.2222, 0.5198, 0.6387], ["N", "2i", 0.3068, 0.9223, 0.7977]], "relaxed_in": "r²SCAN+rVV10", "starting_structure": "a measured one from the Crystallography Open Database"}, "values": {"mean_charges_e": {"C": 0.21, "H": 0.1, "O": -1.14, "N": -1.31}, "charges_of_unlike_sites_e": {"C1": -0.03, "C2": -0.04, "C3": -0.04, "C4": -0.04, "C5": 0.56, "C6": -0.05, "C7": 0.58, "C8": -0.05, "C9": 0.57, "C10": 0.54, "C11": 0.48, "C12": 0.52, "C13": -0.02, "C14": -0.05, "C15": 0.48, "C16": -0.04, "H1": 0.6, "H2": 0.09, "H3": 0.09, "H4": 0.07, "H5": 0.06, "H6": 0.06, "H7": 0.02, "H8": 0.05, "H9": 0.09, "H10": 0.07, "H11": 0.1, "H12": 0.01, "H13": 0.07, "H14": 0.07, "H15": 0.07}, "mean_basin_volumes_Å3": {"C": 9.9, "H": 6.1, "O": 14.3, "N": 15.8}}, "ground_state": {"method": "r²SCAN+rVV10", "program": "our DFT code", "energy_above_hull_meV_per_atom": 224, "magnetic_order": "none"}, "notes_on_the_results": {"notes": ["The basins leave out 6% of the cell, where the density is under 0.001 electrons per bohr³."]}, "run_times": {"this_property": ["Our DFT code, r²SCAN+rVV10 single point with Bader charges (70 atoms, 75 k-points): 44 s on 16 vCPUs (AMD EPYC)."]}}